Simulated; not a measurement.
{"formula": "Mn2IrO6", "space_group": "Pnnm", "property": "Bader charges", "method": {"name": "r²SCAN+U (U = 1.7 eV on Mn), with Bader's analysis of the density", "program": "our DFT code", "known_error": "In our tests on over 100 crystals, our DFT code's and VASP's mean charges of an element differed by 0.01 e in the median, and by about 0.3 e at most, in perchlorates, where our DFT code's match a calculation with all the electrons."}, "notes": ["Sites are numbered by element in the order of the structure's list, and are given only where an element's atoms differ by 0.05 e or more.", "A Bader charge is not an oxidation state: in a salt it's usually smaller, and in an alloy it also counts how the atoms share the space.", "Our own script averages the atoms' charges, and gives any maximum of the density on a bond between two like atoms of a non-metal or metalloid to those atoms.", "Electrons between the atoms, as in an electride, count as an atom's unless the density has a maximum there.", "The values leave out spin–orbit coupling.", "The remaining notes are on the crystal's structure and ground state.", "The magnetic orders were compared without spin–orbit coupling, which is strong on Ir, and can change which is lowest.", "r²SCAN+U can choose the wrong magnetic order, or give one to a crystal that really has none."], "caution": "The crystal's structure or ground state is in some doubt; see the notes after the results.", "structure": {"cell": {"a": 4.366, "b": 5.07, "c": 8.321}, "sites": [["Mn", "4e", 0, 0, 0.1806], ["Ir", "2c", 0, 0.5, 0], ["O", "4g", 0.2152, 0.1535, 0], ["O", "8h", 0.2367, 0.6783, 0.1674]], "relaxed_in": "r²SCAN+U (U = 1.7 eV on Mn)", "starting_structure": "a calculated one from the Alexandria database"}, "values": {"mean_charges_e": {"Mn": 1.98, "Ir": 1.92, "O": -0.98}, "charges_of_unlike_sites_e": {"O1": -0.92, "O2": -1.01}, "mean_basin_volumes_Å3": {"Mn": 7.0, "Ir": 11.7, "O": 11.0}}, "ground_state": {"method": "r²SCAN+U", "program": "our DFT code", "energy_above_hull_meV_per_atom": 74, "magnetic_order": "ferrimagnetic"}, "notes_on_the_results": {"notes": ["The remaining notes are on the crystal's structure and ground state.", "The gap depends on the magnetic order: on the k-points of the final runs in r²SCAN+U, an order with opposed spins at +10.8 meV per Mn or Ir atom has a gap of about 0.5 eV, where the given order has none.", "The crystal comes out as a metal with its U, which suits insulators: a U favours moments, and an order of charges or orbitals that would open a gap can be missed.", "Spin–orbit coupling takes the ground state's density of states at the Fermi level from 0.04 to 0.16 per eV per atom."]}, "run_times": {"this_property": ["Our DFT code, r²SCAN+U single point with Bader charges (18 atoms, 550 k-points, spin-polarised): 67 s on 16 vCPUs (Intel Xeon)."]}}